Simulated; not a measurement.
{"formula": "Fe", "space_group": "Cmcm", "property": "relaxed structure and formation energy", "method": {"name": "r²SCAN", "program": "dft", "known_error": "On elements in our tests, it missed measured volumes by 1.5% on average. Its competing phases and elements may have used any of our builds. Put on one zero, their energies agreed within 0.13 meV per atom in nine of ten, but about one magnetic run in fifty ended in another state."}, "notes": ["The hull is built from a list of measured and predicted phases of these elements, in the same method. Most of those were relaxed by a learned potential and then loosely by DFT, which in a few left the potential's cell as it was.", "In our tests the cohesive energies of 22 transition metals missed by 0.4 eV per atom on average, and a compound carries its elements' errors in proportion.", "The states at the Fermi level are averaged over about 0.1 eV.", "r²SCAN can give a metal moments that are too large, or that the real one lacks, and can choose the wrong order."], "values": {"formation_energy_eV_per_atom": 0.115, "energy_above_hull_meV_per_atom": 115, "cohesive_energy_eV_per_atom": 4.55, "band_gap_eV": 0.0, "states_at_fermi_level_per_eV_per_atom": 0.75, "unenhanced_sommerfeld_coefficient_mJ_per_K2_per_mol_of_atoms": 1.78, "density_g_per_cm3": 7.63, "volume_Å3_per_atom": 12.15, "magnetic_order": "ferromagnetic", "kind_of_order_is_decided_in_this_method": true, "net_moment_μB_per_formula_unit": 2.79, "dimensions_of_bonding": 3, "is_polar": false, "nearest_neighbours_Å": {"Fe–Fe": 2.41}, "neighbours": {"Fe": "12 Fe at 2.41 to 2.68 Å [anticuboctahedron]"}}, "measured": ["Measured on Fe (Im-3m): Sommerfeld coefficient 4.9 mJ/(K²·mol of atoms) (fit below 4 K including T^3/2 magnon term, low-temperature calorimetry).", "Measured on Fe (Im-3m): Sommerfeld coefficient 4.98 mJ/(K²·mol of atoms) (low temperature, low-temperature heat capacity).", "Measured on Fe (phase not stated): band gap 0 eV (a metal, no gap).", "Measured on Fe (Im-3m): band gap 0 eV (a metal, no gap).", "Measured on Fe (Im-3m): cohesive energy 416.3 kJ/mol (enthalpy of atomization).", "Measured on Fe (Im-3m): cohesive energy 406 kJ/mol (heat of atomization).", "Measured on Fe (Im-3m): cohesive energy 4.28 eV per atom (0 K).", "Measured on Fe (cubic): density 7.87 g/cm³.", "Measured on Fe (Im-3m): density 7.9 g/cm³ (99.95% pure).", "Measured on Fe (bcc, Im-3m): density 7.88 g/cm³ (298 K).", "Measured on Fe (Im-3m): saturation moment per atom 2.22 μB (magnetization).", "Measured on Fe (α, bcc): saturation moment per atom 2.2 μB (low temperature).", "Measured on Fe (bcc, Im-3m): saturation moment per atom 2.219 μB.", "Measured on Fe (Im-3m): volume 11.78 Å³/atom (298 K, diffraction).", "Measured on Fe (Im-3m): volume 11.77 Å³/atom (300 K, diffraction).", "Measured on Fe (Im-3m): volume 11.84 Å³/atom (diffraction)."], "structure": {"cell": {"a": 2.414, "b": 4.714, "c": 4.271}, "sites": [["Fe", "4c", 0, 0.1359, 0.25]], "relaxed_in": "r²SCAN", "before_relaxation": {"source": "a calculated one from the Materials Project", "space_group": "Cmcm", "cell": {"a": 2.415, "b": 4.717, "c": 4.273}, "sites": [["Fe", "4c", 0, 0.1353, 0.25]]}}, "notes_on_the_results": {"notes": ["DFT reaches this structure both by itself and after a learned potential has taken the relaxation's first steps. No distortion of lower symmetry was looked for, except any that an order of spins or orbitals brings, so the crystal may be unstable against one.", "The formation energy is relative to ferromagnetic bcc Fe.", "Another structure of this formula, a measured one (COD 9006587) in space group Im-3m, lies 115 meV per atom below the crystal. That structure has a formation energy of 0.000 eV per atom and 11.8 Å³ per atom, and is listed with 1 atom in its primitive cell. On its own mesh of k-points, that structure's gap is zero in r²SCAN."]}, "run_times": {"relaxation_and_ground_state": ["The learned potential PET-OMat, first guess at the structure, which DFT may not use (2 atoms): 13 s on 4 vCPUs (AMD EPYC).", "r²SCAN single point, 14 runs: from 6 s (2 atoms, 480 k-points, spin-polarised) to 16 s (4 atoms, 1,280 k-points, spin-polarised, light settings) on 4 vCPUs, summing to 2.5 min.", "r²SCAN single point, 3 runs (spin-polarised): from 7 s (4 atoms, 1,280 k-points, light settings) to 9 s (8 atoms, 1,152 k-points) on 16 vCPUs (AMD EPYC), summing to 25 s.", "r²SCAN relaxation, 7 runs (spin-polarised): from 8 s (4 atoms, 810 k-points, 9 steps) to 27 s (4 atoms, 4,800 k-points, 7 steps) on 16 vCPUs (AMD EPYC), summing to 2.0 min.", "r²SCAN relaxation (2 atoms, 1,350 k-points, spin-polarised, 4 steps): 10 s on 4 vCPUs (AMD EPYC).", "r²SCAN single point with band energies (2 atoms, 8,640 k-points, bands at 1,328 k-points, spin-polarised): 22 s on 16 vCPUs (Intel Xeon).", "Together these used 56 vCPU-minutes."]}}